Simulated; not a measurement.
{"formula": "InCr3Te3", "space_group": "P6_3/m", "property": "magnetic ground state among collinear orders", "method": {"name": "r²SCAN", "program": "dft", "known_error": "On insulators without a U in our tests, it told rightly whether a magnet has a net moment or is an antiferromagnet in 124 of 135, missed measured ordered moments by 0.4 μB on average, and gave an order to 9 of 22 that really have none. Its competing phases and elements may have used any of our builds. Put on one zero, their energies agreed within 0.13 meV per atom in nine of ten, but about one magnetic run in fifty ended in another state."}, "notes": ["The moments are spins alone, and a site's is that within a sphere whose radius is about 0.4 of its atom's shortest bond.", "The values with spin–orbit coupling rest on a further run, with no atom moved and the spins started along c. All the others leave it out.", "r²SCAN puts the magnetic metals Cr, Fe and Co too low in energy beside many of their compounds, so this crystal's energy above the hull may be too high."], "caution": "Some of these results are doubtful; see the notes after them.", "structure": {"cell": {"a": 9.438, "c": 4.727}, "sites": [["In", "2c", "1/3", "2/3", 0.25], ["Cr", "6h", 0.0385, 0.2025, 0.25], ["Te", "6h", 0.3656, 0.2964, 0.25]], "relaxed_in": "r²SCAN", "starting_structure": "a guess, made by putting other elements into another crystal's structure, and relaxing or resizing it with learned potentials"}, "values": {"magnetic_order": "antiferromagnetic", "kind_of_order_is_decided_in_this_method": true, "net_moment_μB_per_formula_unit": 0.0, "site_moments_μB": {"Cr": [3.47, -3.47]}, "with_spin_orbit": {"sizes_of_spin_moments_μB": {"Cr": 3.47}}, "without_it_on_the_same_k_points": {"sizes_of_spin_moments_μB": {"Cr": 3.46}}, "list_of_orders": [{"order": "spins opposed in 2/3 of the Cr–Cr pairs at 2.91 Å, none at 4.12 Å and 2/3 at 6.56 Å", "energy_meV_per_magnetic_atom": -293}, {"order": "spins opposed in 2/3 of the Cr–Cr pairs at 2.91 Å, none at 4.12 Å and none at 6.56 Å", "energy_meV_per_magnetic_atom": -291}, {"order": "the ground state's order (spins opposed in 2/3 of the Cr–Cr pairs at 2.91 Å, all at 4.12 Å and all at 6.56 Å)", "energy_meV_per_magnetic_atom": -283}, {"order": "spins opposed in 4/9 of the Cr–Cr pairs at 2.91 Å, all at 4.12 Å and all at 6.56 Å", "energy_meV_per_magnetic_atom": -165}, {"order": "parallel spins", "energy_meV_per_magnetic_atom": 0}]}, "ground_state": {"method": "r²SCAN", "program": "dft", "energy_above_hull_meV_per_atom": 104}, "notes_on_the_results": {"notes": ["By their coarse meshes of k-points, the list's energies can be several meV off.", "The crystal's relaxation moved far from the starting structure.", "Spins are opposed in all of the Cr–Cr pairs at 2.95 Å and in none at 3.04 Å. The spins form alternating (001) layers, 2.4 Å apart.", "This is the lowest state found from 31 collinear starts. The list's distances and energies, per Cr, are from rougher runs with fewer k-points, on one structure close to the final one. With the two compared states relaxed and with the full k-points, this state lies 253 meV per Cr below parallel spins. The order that is lowest in the list ends 2.6 meV per Cr above this one. The list leaves out further states, from −57 up. In the list, the states at −293, −291, −165 and 0 are metals.", "Parallel spins stay a metal, where this order has a gap. They may have missed a filling of the orbitals that would give them one too, so the difference between the two may not be a coupling of the spins.", "Without a U, the gap in r²SCAN of a compound with moments on an open d shell can be several times too narrow."]}}